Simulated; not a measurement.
{"formula": "K2MgSiSe4", "space_group": "I-42m", "property": "band gap", "method": {"name": "HSE06, without phonons or spin–orbit coupling, but for the values that name the coupling", "program": "dft", "known_error": "In our tests on 150 semiconductors to which it gave 1 to 4 eV, HSE06 missed the measured gap by 0.3 eV on average, and was up to about 1 eV too narrow in ionic ones."}, "notes": ["Coordinates of k are in the reciprocal axes of the conventional cell."], "values": {"band_gap_eV": 3.71, "gap_type": "direct", "valence_top_at": "zone-boundary point k = (1, 0, 0)", "conduction_bottom_at": "zone-boundary point k = (1, 0, 0)", "least_direct_gap_eV": 3.71, "band_gap_with_spin_orbit_eV": 3.69}, "structure": {"cell": {"a": 7.957, "c": 6.565}, "sites": [["K", "4c", 0, 0.5, 0], ["Mg", "2a", 0, 0, 0], ["Si", "2b", 0, 0, 0.5], ["Se", "8i", 0.1607, 0.1607, 0.2836]], "relaxed_in": "r²SCAN+rVV10", "starting_structure": "a calculated one, made by putting other elements into a structure from the Materials Project or the Crystallography Open Database and relaxing it with the learned potential PET-OMat"}, "ground_state": {"method": "r²SCAN+rVV10", "program": "dft", "energy_above_hull_meV_per_atom": 0, "band_gap_eV": 3.17, "magnetic_order": "none"}, "notes_on_the_results": {"notes": ["The gap with spin–orbit coupling is HSE06's, less the 0.02 eV that the coupling takes from the gap in r²SCAN on this structure."]}, "run_times": {"this_property": ["HSE06 single point with band energies (8 atoms, 3×3×3 k-mesh, bands at 5 k-points): 14 s on 16 vCPUs (AMD EPYC).", "r²SCAN single point, 2 runs (8 atoms): 6 s (45 k-points) and 11 s (192 k-points) on 4 vCPUs (AMD EPYC).", "r²SCAN single point with band energies, 2 runs (8 atoms, 45 k-points): 8 s (bands at 8 k-points) and 13 s (bands at 36 k-points) on 4 vCPUs (AMD EPYC).", "r²SCAN+SOC single point with band energies (8 atoms, 45 k-points, with a search for the band edges over many further k-points): 24 s on 16 vCPUs (AMD EPYC).", "Together these used 13 vCPU-minutes.", "Of these, the runs added for a study of the band edges with spin–orbit coupling (methods run: r²SCAN, r²SCAN+SOC) used 8.9 vCPU-minutes.", "A calculation may also rest on runs that weren't added for it."]}}